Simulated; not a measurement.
{"formula": "Ba2WMoO8", "space_group": "I-4", "property": "large polarons", "method": {"name": "r²SCAN, by Fröhlich's model and Feynman's solution of it, from the band masses, the Born charges and the vibrations at Γ", "program": "dft", "known_error": "In our tests on six simple semiconductors and halides, the electrons' coupling lay within 20% of the value that follows from measurements in five (listed by Devreese, arXiv:cond-mat/0004497) and was half of it in CuCl (whose measured phonon we took from memory), and holes, edges of d or f bands and compounds of Pb, Bi or Po weren't tested."}, "notes": ["Spin–orbit coupling is left out. Where an edge is made of the levels of W, other than s levels, it can change that carrier's mass severalfold, and the other values change with the mass.", "Masses are in electron masses, at the polar phonons' energy from each band edge, and α is the Fröhlich coupling. The model leaves out short-range forces, which can trap a carrier whatever its α.", "Here k is in the reciprocal vectors of the cell that is given.", "The remaining notes are on the crystal's structure and ground state.", "In a wide-gap oxide of Ti, V, Nb, Ta, Mo or W, the gap in r²SCAN is typically 0 to 15% below the measured edge of absorption, by our tests."], "structure": {"cell": {"a": 5.63, "c": 12.722}, "sites": [["Ba", "2a", 0, 0, 0], ["Ba", "2c", 0, 0.5, 0.25], ["W", "2b", 0, 0, 0.5], ["Mo", "2d", 0, 0.5, 0.75], ["O", "8g", 0.1229, 0.2697, 0.8279], ["O", "8g", 0.1229, 0.7676, 0.4218]], "relaxed_in": "r²SCAN", "starting_structure": "a guess, made by putting other elements into another crystal's structure, and relaxing or resizing it with learned potentials"}, "values": {"electron_frohlich_coupling": 6.2, "electron_polaron_binding_meV": null, "electron_polaron_mass_m_e": null, "hole_frohlich_coupling": 7.85, "hole_polaron_binding_meV": null, "hole_polaron_mass_m_e": null, "mean_longitudinal_polar_phonon_meV": 39}, "ground_state": {"method": "r²SCAN", "program": "dft", "energy_above_hull_meV_per_atom": 0, "magnetic_order": "none"}, "notes_on_the_results": {"notes": ["ε∞ is 3.32 and ε₀ is 9.05, and 1/ε∞ − 1/ε₀, as a mean over directions, is 0.190. The longitudinal polar modes that screen most lie between 19 and 112 meV. One mean stands for them only roughly.", "Electrons, at the zone-boundary point k = (0, 0, 1): the conductivity mass is 2.5, and α uses ⟨√m⟩² = 2.7, over 2 bands. Summed over the polar modes, α is 6.20, and with a mean phonon of 39 meV the length √(ħ/2mω) is 6.0 Å. The polaron is bound by 274 meV, and its mass is 24. The bands' mixing, which is left out, would make the polaron heavier. By direction and band, the masses run from about 1.8 to 6.5 or more, so one mass stands for them only roughly. The polaron's binding and mass count as no value, since so strongly coupled a carrier may well trap itself and hop, which a large polaron's model doesn't describe. At 0.49 Å⁻¹ from this edge the band is still within 0.05 eV of it, where even the heaviest fitted mass would put it 0.14 eV away. So the band is flatter along that way than the model takes it to be, or has another valley there, and these carriers' values are rough. Another valley at the zone-boundary point k = (0.5, 0.5, 0), 0.06 eV further from the gap, is left out.", "Holes, at Γ: the conductivity mass is 3.9, and α uses ⟨√m⟩² = 4.3, over 2 bands. Summed over the polar modes, α is 7.85, and with a mean phonon of 39 meV the length √(ħ/2mω) is 4.7 Å. The polaron is bound by 372 meV, and its mass is 250. With the band's anisotropy, the coupling is taken to add to the polaron's mass as α = 9.01 would in a round band. The bands' mixing, which is left out, would make the polaron heavier. By direction and band, the masses run from about 1.5 to 9.9 or more, so one mass stands for them only roughly. The polaron's binding and mass count as no value, since so strongly coupled a carrier may well trap itself and hop, which a large polaron's model doesn't describe. Another valley at a point near k = (0.35, 0.08, 0.9), 0.06 eV further from the gap, is left out."]}, "run_times": {"this_property": ["r²SCAN DFPT Γ-point phonons, permittivity and Born charges with their ground state (12 atoms, 4×4×4 k-mesh, further k-points of its own for the field's response): 16 s on 16 vCPUs (AMD EPYC).", "r²SCAN single point with band energies, 8 runs (12 atoms, 4×4×4 k-mesh): from 8 s (bands at 10 k-points) to 25 s (bands at 49 k-points) on 4 vCPUs (Intel Xeon), summing to 1.8 min.", "Together these used 11 vCPU-minutes."]}}